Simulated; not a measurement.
{"material": "amorphous SiO₂/largely crystalline HfO₂ with an oxide layer of 75% Ho and 25% Ti", "family": "dipole layers between amorphous silica and largely crystalline hafnia", "design": {"dopant": "Ti", "codopant": "Ho", "share": 75}, "added_cations_1e14_per_cm2": {"Ho": 5.44, "Ti": 1.81}, "method": "Learned potentials made this structure. NEP89 quenched the two films, and PET-MAD relaxed them, and then, with every mass set to 25 u, melted the middle of the stack at 5000 K, held it at 3200 K for 4.5 ps, cooled it to 1400 K in 9 ps and then to 100 K, and relaxed it. r²SCAN in our DFT code at 500 eV (PAW, Γ point, dipole correction) then relaxed it for up to 12 steps, towards 0.12 eV/Å. Atoms tagged 0 stayed where the potentials put them, and those tagged 2 moved as one body. The undoped stacks' and crystalline oxides' values were calculated beforehand in our DFT code, with the same PAW files. A threshold shift is the vacuum step of a blank, which is the same stack with a layer of HfO₂, less this stack's. The learned potential is poor for open 4f shells, so it melted Y in place of Ho, and only the DFT relaxation tells the two apart. There Ho is trivalent, with its 4f electrons held in the core, so their levels are left out of the gap.", "check_against_measurements": "This method missed its check: for six elements, differences between mean shifts were 0.32 V off, where 0.25 was allowed and predicting no change gives 0.44. That supports a large change's direction, and not its size. The other quantities are unchecked. No measured shift was compared for Ho. Measured with Ti alone, in other stacks: about +0.25 V for 1 nm of its oxide (Maeng et al., Applied Physics Letters 96, 082905, 2010).", "limits": "There is no silicon channel, gate metal or fixed charge, and the layer was put at the interface by hand. The potentials have no explicit long-range electrostatics. PET-MAD's energies favour large dipoles more than r²SCAN's do, so it probably exaggerates differences between layers. The slab's free faces can set its gap. The melt's height is fixed by an assumed volume for each oxide, which the added thickness mostly repeats.", "note": "This is one small glass. Its step scatters from glass to glass by 0.6 to 1.2 V, depending on the layer, so only the mean of many is a prediction. A state's shares are as our DFT code divides it among the atoms, and another division would give other shares.", "caution": "Some of these results are doubtful; see the notes after them.", "zero_of_the_shifts": "The blank only adds HfO₂ to HfO₂, which should shift nothing, yet its vacuum step lies 0.26 ± 0.05 V from that of the stack with no layer, for an unknown cause. So the zero of these shifts is unsure by about that much, and those from the blank were mostly more negative than the measured ones. This layer's mean shift is negative from the blank and positive from the stack with no layer, so the calculation doesn't show which way it moves a threshold.", "threshold_shift_of_all_cells_V": {"mean": -0.199, "standard_error": 0.074, "cells": 127, "mean_from_the_stack_with_no_layer": 0.061}, "r2SCAN": {"vacuum_step_hafnia_less_silica_eV": -1.462, "slab_gap_eV": 3.751, "highest_filled_state_shares": {"O": 0.95, "Si": 0.04, "Hf": 0.0, "Ho": 0.01, "Ti": 0.0}, "lowest_empty_state_shares": {"O": 0.24, "Si": 0.0, "Hf": 0.04, "Ho": 0.02, "Ti": 0.7}, "threshold_shift_V": -0.379, "largest_force_left_eV_per_angstrom": 0.091, "dopants": {"Ho": {"effective_coordination_number": 5.02, "oxygen_bond_angstrom": 2.227, "share_of_its_oxygens_on_Si": 0.32, "share_of_its_oxygens_on_Hf": 0.6}, "Ti": {"effective_coordination_number": 3.92, "oxygen_bond_angstrom": 1.834, "share_of_its_oxygens_on_Si": 0.0, "share_of_its_oxygens_on_Hf": 0.62}}, "Si_O_Si_bridges": 43, "oxygens_on_one_Si": 10, "O_O_bonds": 0}, "structure_from_the_learned_potentials": {"cell_angstrom": [10.5, 10.5, 29.0], "elements": "O Si O Si O O Si Si O Si O Si O O O O Si O O O O Si Si O O O Si O O O O O Si O O O O Si O O O O Si O O Si Si Si O O O Si O O Si O O O O O O Si Si O O O O O Si Si Si Si O Hf O O Hf O O O Hf Hf O O O Hf O Hf O Hf O O Hf O O O O Hf O O O O O Hf Hf O O Hf Hf O O Hf Hf O Hf O O Hf O O O O O O O O Hf O Hf O Hf O O O O O O Hf O O O Hf Hf Hf O O O Ho Ho O O O Ti O O O O Ho Ho Ti O O O Ho Ho", "tags": "001110000111110001010111100110010101011101101011111100110110000000000011112222222112121111212222121111112121222222222121111222211122121211112111111111111111111111111", "positions_angstrom": [[10.264, 2.8, 5.304], [2.263, 7.018, 6.849], [4.772, 5.175, 11.852], [7.884, 2.408, 10.785], [3.616, 8.067, 10.872], [3.798, 2.827, 8.094], [10.419, 5.594, 7.344], [8.931, 3.667, 5.813], [3.517, 6.931, 5.846], [3.588, 8.898, 12.287], [4.874, 1.239, 9.998], [3.645, 2.214, 9.603], [7.301, 5.38, 12.123], [6.332, 9.476, 10.579], [2.628, 7.058, 8.429], [5.298, 7.05, 7.67], [6.586, 6.3, 8.262], [1.286, 2.067, 12.258], [7.691, 7.498, 8.327], [9.025, 6.597, 10.519], [1.378, 5.684, 6.666], [1.76, 0.854, 11.364], [6.726, 9.233, 12.124], [9.231, 2.782, 9.894], [0.437, 0.01, 10.924], [4.754, 1.205, 6.152], [3.985, 2.627, 6.489], [7.443, 1.1, 9.932], [4.266, 5.13, 15.6], [5.816, 10.239, 8.123], [1.142, 0.468, 5.935], [5.215, 9.096, 12.785], [9.658, 3.0, 8.375], [6.905, 4.419, 16.19], [2.437, 2.69, 5.941], [2.352, 4.494, 12.875], [10.167, 6.987, 8.121], [6.177, 4.909, 11.081], [3.508, 3.449, 10.606], [7.487, 10.325, 13.023], [7.506, 3.908, 5.027], [1.118, 8.097, 10.268], [6.101, 0.267, 9.622], [3.308, 9.922, 7.245], [10.214, 0.471, 14.814], [5.055, 7.336, 6.082], [0.394, 9.451, 9.733], [9.054, 7.511, 9.177], [6.225, 5.811, 9.743], [6.592, 3.41, 10.629], [9.341, 9.054, 9.518], [3.235, 4.722, 11.549], [1.452, 8.335, 6.341], [1.031, 9.946, 8.341], [2.473, 7.257, 10.029], [2.342, 1.326, 9.9], [5.306, 8.948, 5.859], [2.374, 5.783, 10.669], [7.653, 7.92, 12.322], [5.923, 6.235, 5.217], [10.247, 4.506, 8.527], [1.723, 9.815, 6.92], [6.281, 4.722, 5.788], [6.855, 5.044, 7.278], [4.933, 3.802, 5.86], [8.547, 2.899, 7.196], [9.44, 5.187, 6.123], [0.447, 2.175, 7.79], [0.943, 2.064, 6.22], [4.836, 10.209, 6.817], [5.677, 5.513, 16.253], [8.437, 6.526, 12.049], [0.692, 5.275, 20.248], [8.455, 10.101, 14.741], [0.593, 6.402, 23.91], [0.588, 8.844, 23.971], [9.343, 2.456, 23.548], [2.339, 6.451, 21.951], [4.088, 6.401, 23.908], [2.34, 1.204, 21.967], [2.339, 7.697, 23.54], [4.019, 3.911, 18.482], [4.053, 2.567, 19.963], [9.339, 9.176, 22.158], [6.264, 8.054, 18.65], [5.842, 2.456, 23.549], [4.085, 0.075, 20.336], [5.812, 1.417, 19.869], [9.025, 9.179, 18.108], [2.348, 6.476, 19.858], [5.836, 6.455, 21.95], [2.375, 5.255, 18.203], [0.592, 5.038, 22.433], [2.34, 3.922, 22.151], [7.591, 8.844, 23.973], [0.59, 3.6, 23.967], [7.638, 0.554, 20.268], [9.34, 7.7, 23.541], [4.097, 0.262, 15.869], [2.44, 0.174, 18.142], [5.693, 0.352, 18.245], [8.381, 6.283, 17.434], [6.287, 2.937, 18.546], [0.386, 9.673, 18.133], [4.09, 10.29, 22.449], [0.574, 10.43, 20.163], [9.343, 6.452, 21.954], [0.531, 3.897, 18.819], [7.591, 10.292, 22.451], [5.842, 3.926, 22.154], [7.591, 1.158, 23.926], [2.341, 2.453, 23.549], [0.59, 10.29, 22.45], [9.344, 3.922, 22.149], [7.594, 5.038, 22.43], [0.594, 1.156, 23.926], [4.088, 8.842, 23.969], [9.448, 1.369, 19.856], [4.091, 1.156, 23.924], [3.96, 7.695, 19.954], [4.087, 5.189, 20.236], [1.119, 6.07, 15.75], [0.691, 2.493, 20.274], [5.841, 9.18, 22.161], [7.594, 3.601, 23.964], [5.841, 1.208, 21.967], [5.839, 7.698, 23.54], [10.245, 1.182, 17.864], [7.653, 8.129, 17.093], [5.445, 5.459, 17.965], [4.09, 5.038, 22.432], [2.339, 9.176, 22.158], [7.305, 5.306, 20.033], [9.341, 1.202, 21.968], [8.799, 8.176, 15.353], [7.588, 6.403, 23.904], [4.223, 2.704, 16.797], [2.357, 1.351, 19.881], [6.711, 9.721, 15.897], [8.986, 3.236, 19.352], [4.09, 3.599, 23.965], [7.772, 4.447, 18.211], [10.048, 2.12, 15.853], [5.713, 6.545, 19.814], [2.876, 10.341, 12.033], [1.715, 2.246, 15.671], [9.535, 5.99, 13.095], [10.346, 3.604, 12.435], [6.09, 1.452, 16.476], [1.414, 7.839, 18.657], [8.503, 2.5, 12.242], [0.986, 8.895, 16.386], [2.917, 1.39, 16.68], [6.133, 7.022, 15.852], [3.122, 8.187, 13.637], [3.572, 7.934, 16.789], [10.299, 3.732, 14.593], [2.335, 4.363, 14.99], [9.451, 5.779, 15.385], [1.845, 7.421, 16.794], [9.777, 4.048, 17.174], [2.2, 2.753, 18.288], [8.111, 1.515, 15.736], [4.282, 9.243, 18.501], [4.73, 8.678, 15.052]]}, "structure_after_r2SCAN": {"cell_angstrom": [10.5, 10.5, 29.0], "elements": "O Si O Si O O Si Si O Si O Si O O O O Si O O O O Si Si O O O Si O O O O O Si O O O O Si O O O O Si O O Si Si Si O O O Si O O Si O O O O O O Si Si O O O O O Si Si Si Si O Hf O O Hf O O O Hf Hf O O O Hf O Hf O Hf O O Hf O O O O Hf O O O O O Hf Hf O O Hf Hf O O Hf Hf O Hf O O Hf O O O O O O O O Hf O Hf O Hf O O O O O O Hf O O O Hf Hf Hf O O O Ho Ho O O O Ti O O O O Ho Ho Ti O O O Ho Ho", "tags": "001110000111110001010111100110010101011101101011111100110110000000000011112222222112121111212222121111112121222222222121111222211122121211112111111111111111111111111", "positions_angstrom": [[10.264, 2.8, 5.304], [2.263, 7.018, 6.849], [4.813, 5.172, 11.864], [7.865, 2.372, 10.784], [3.601, 8.165, 10.82], [3.798, 2.827, 8.094], [10.419, 5.594, 7.344], [8.931, 3.667, 5.813], [3.517, 6.931, 5.846], [3.55, 8.976, 12.243], [4.857, 1.208, 10.006], [3.653, 2.216, 9.6], [7.372, 5.265, 12.068], [6.302, 9.404, 10.505], [2.628, 7.058, 8.429], [5.298, 7.05, 7.67], [6.586, 6.3, 8.262], [1.22, 2.136, 12.187], [7.691, 7.498, 8.327], [9.008, 6.61, 10.497], [1.378, 5.684, 6.666], [1.722, 0.906, 11.334], [6.683, 9.193, 12.051], [9.196, 2.788, 9.886], [0.426, 0.024, 10.905], [4.754, 1.205, 6.152], [3.985, 2.627, 6.489], [7.439, 1.05, 9.957], [4.213, 5.115, 15.494], [5.816, 10.239, 8.123], [1.142, 0.468, 5.935], [5.176, 9.193, 12.727], [9.658, 3.0, 8.375], [6.891, 4.453, 16.017], [2.437, 2.69, 5.941], [2.362, 4.498, 12.829], [10.167, 6.987, 8.121], [6.19, 4.86, 11.06], [3.55, 3.461, 10.597], [7.536, 10.29, 12.852], [7.506, 3.908, 5.027], [1.1, 8.092, 10.269], [6.087, 0.242, 9.62], [3.308, 9.922, 7.245], [10.21, 0.493, 14.659], [5.055, 7.336, 6.082], [0.388, 9.452, 9.728], [9.056, 7.525, 9.162], [6.234, 5.78, 9.736], [6.555, 3.349, 10.61], [9.336, 9.064, 9.508], [3.273, 4.739, 11.53], [1.452, 8.335, 6.341], [1.031, 9.946, 8.341], [2.479, 7.293, 10.018], [2.321, 1.367, 9.877], [5.306, 8.948, 5.859], [2.445, 5.822, 10.66], [7.492, 7.816, 12.303], [5.923, 6.235, 5.217], [10.247, 4.506, 8.527], [1.723, 9.815, 6.92], [6.281, 4.722, 5.788], [6.855, 5.044, 7.278], [4.933, 3.802, 5.86], [8.547, 2.899, 7.196], [9.44, 5.187, 6.123], [0.447, 2.175, 7.79], [0.943, 2.064, 6.22], [4.836, 10.209, 6.817], [5.649, 5.525, 16.078], [8.405, 6.508, 12.01], [0.667, 5.343, 20.049], [8.462, 10.111, 14.591], [0.558, 6.486, 23.705], [0.553, 8.927, 23.767], [9.307, 2.539, 23.344], [2.304, 6.535, 21.747], [4.053, 6.484, 23.704], [2.305, 1.287, 21.763], [2.304, 7.781, 23.336], [3.976, 3.958, 18.259], [4.021, 2.627, 19.745], [9.304, 9.26, 21.954], [6.203, 8.104, 18.448], [5.807, 2.539, 23.344], [4.046, 0.139, 20.134], [5.777, 1.461, 19.66], [8.996, 9.241, 17.921], [2.319, 6.526, 19.648], [5.801, 6.539, 21.746], [2.347, 5.304, 17.998], [0.557, 5.122, 22.228], [2.305, 4.005, 21.947], [7.556, 8.928, 23.769], [0.555, 3.684, 23.763], [7.602, 0.61, 20.071], [9.304, 7.783, 23.337], [4.095, 0.254, 15.674], [2.423, 0.218, 17.948], [5.656, 0.373, 18.055], [8.354, 6.318, 17.275], [6.269, 2.957, 18.343], [0.363, 9.716, 17.951], [4.055, 10.374, 22.245], [0.549, 10.49, 19.966], [9.308, 6.535, 21.75], [0.497, 3.95, 18.638], [7.556, 10.375, 22.247], [5.806, 4.01, 21.95], [7.556, 1.242, 23.722], [2.305, 2.537, 23.345], [0.555, 10.374, 22.245], [9.309, 4.005, 21.945], [7.558, 5.122, 22.226], [0.558, 1.24, 23.721], [4.053, 8.926, 23.765], [9.411, 1.417, 19.66], [4.056, 1.24, 23.72], [3.924, 7.751, 19.769], [4.046, 5.244, 20.026], [1.07, 6.125, 15.595], [0.654, 2.55, 20.081], [5.806, 9.264, 21.957], [7.558, 3.684, 23.759], [5.806, 1.291, 21.763], [5.804, 7.782, 23.336], [10.226, 1.228, 17.668], [7.634, 8.157, 16.93], [5.432, 5.486, 17.788], [4.055, 5.121, 22.228], [2.304, 9.26, 21.954], [7.263, 5.357, 19.852], [9.306, 1.286, 21.764], [8.792, 8.19, 15.209], [7.553, 6.487, 23.7], [4.21, 2.682, 16.625], [2.325, 1.419, 19.678], [6.698, 9.736, 15.731], [8.954, 3.276, 19.163], [4.054, 3.682, 23.761], [7.731, 4.482, 18.042], [10.014, 2.135, 15.695], [5.672, 6.593, 19.615], [2.849, 10.426, 12.028], [1.699, 2.268, 15.49], [9.537, 6.034, 13.039], [10.286, 3.652, 12.334], [6.059, 1.431, 16.28], [1.377, 7.893, 18.45], [8.494, 2.483, 12.237], [0.979, 8.985, 16.195], [2.908, 1.392, 16.468], [6.101, 7.032, 15.676], [3.092, 8.234, 13.575], [3.558, 7.972, 16.641], [10.29, 3.775, 14.46], [2.254, 4.392, 14.908], [9.43, 5.798, 15.274], [1.82, 7.497, 16.586], [9.759, 4.096, 16.991], [2.156, 2.809, 18.084], [8.094, 1.518, 15.585], [4.236, 9.288, 18.332], [4.734, 8.681, 14.938]]}, "notes_on_the_results": {"known_limit": "Where our DFT code holds a lanthanide's 4f shell in the core, it uses pslibrary's PAW files with an added f projector. That projector was set by agreement with VASP, so a repeat in VASP isn't wholly independent. "}, "run_times": ["melt and quench of 2 cells with the learned potential PET-MAD, 64 runs (165 atoms): 2,099 to 6,058 s each on 4 vCPUs (AMD EPYC, Intel Xeon).", "r²SCAN relaxation in our DFT code, 128 runs (165 atoms): 140 to 911 s each on 16 vCPUs (AMD EPYC, Intel Xeon).", "HSE06 single point in our DFT code, 4 runs (165 atoms): 481 to 736 s each on 16 vCPUs (AMD EPYC)."]}